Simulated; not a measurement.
{"formula": "Ga2SbAs", "space_group": "I-42d", "property": "point defect", "of": {"defect": "Cr on Ga's site"}, "method": {"name": "r²SCAN+rVV10 supercell at one k-point, searched from several starting structures in PBEsol, corrected for its size, and set against HSE06's band edges", "program": "VASP 6.6.1, with our DFT code for the band edges and the permittivity, and pydefect 0.10.1 for the correction", "known_error": "Twenty-nine levels of Ti to Cu, nearly all in tetrahedral semiconductors, were 0.2 eV from measured ones on average, but both in gaps of over 3.5 eV were 0.8 too high; formation energies were 0.5 eV off for Schottky and Frenkel pairs, nearly all in halides, and a like calculation of neutral oxygen vacancies was 0.8 eV off."}, "notes": ["Charges from +3 to −3 were calculated, in a supercell of 48 atoms whose images lie 11.0 Å apart. There, at one mean-value k-point, away from Γ, VASP relaxed 33 defect structures with PBEsol, and then, with r²SCAN+rVV10, the best at each charge that the defect held. A relaxation stops, often at its first step in the second functional, once it is predicted to gain under 4 meV more in the first or 8 meV in the second, and that gain is counted. One that runs out of steps may have up to 50 meV left. The size correction (after Kumagai and Oba) uses a static permittivity of 15.0 to 15.2 by axis.", "Where Cr has a partly filled d or f shell, its levels are less sure, since r²SCAN misplaces such a shell.", "Only the nearest neighbours are listed, so longer bonds may be left out.", "The remaining notes are on the crystal's structure and ground state.", "Without spin–orbit coupling, a narrow gap in r²SCAN+rVV10 of a compound of Sb, Te, Hg or Tl can be too wide as well as too narrow.", "With spin–orbit coupling a gap in r²SCAN+rVV10 is usually too narrow, so it needn't be nearer the real one than the gap without."], "caution": "Some of these results are doubtful; see the notes after them.", "structure": {"cell": {"a": 5.88, "c": 11.717}, "sites": [["Ga", "8d", 0.2749, 0.25, 0.125], ["Sb", "4a", 0, 0, 0], ["As", "4b", 0, 0, 0.5]], "relaxed_in": "r²SCAN+rVV10", "starting_structure": "a calculated one from the Alexandria database"}, "values": {"host_band_gap_eV": 1.07, "stable_charges": [0, -1], "transition_levels": [{"charges": "0/-1", "above_valence_band_eV": 0.56, "below_conduction_band_eV": 0.51}], "formation_energy_with_fermi_level_at_valence_band_top_eV": {"0": 1.3, "-1": 1.87, "-2": 3.03}, "formation_energy_with_fermi_level_in_mid_gap_eV": 1.3, "growth_for_these_energies": {"favours_the_defect": "most", "chemical_potentials_from_elements_at_0_K_eV": {"Cr": -0.1, "Ga": -0.16}, "in_equilibrium_with": ["the phases into which the crystal would decompose, in its place", "solid GaSb from the Materials Project", "solid CrAs from the Materials Project"]}, "unpaired_electrons": {"0": 3, "-1": 4}, "capture_of_a_carrier": {"charge_before": -1, "captures": "hole", "zero_phonon_line_eV": 0.56, "relaxation_energy_eV": 0.08, "mean_phonon_energy_meV": null, "huang_rhys_factor": null, "classical_barrier_to_nonradiative_capture_eV": null, "emission_peak_if_radiative_eV": 0.49, "emission_width_at_300_K_eV": 0.15}}, "ground_state": {"method": "r²SCAN+rVV10", "program": "our DFT code", "energy_above_hull_meV_per_atom": 17, "magnetic_order": "none"}, "notes_on_the_results": {"notes": ["Aligned by the mean electrostatic potential, HSE06's valence-band top lies 0.14 eV below r²SCAN+rVV10's, and its conduction-band bottom 0.25 eV above r²SCAN+rVV10's, whose gap is 0.68 eV with the supercell's settings. These values leave out spin–orbit coupling, which narrows the ground state's gap by 0.15 eV. Unless it is said below, a deep level stays put while those edges move, so its depth changes by that edge's shift.", "No positive state was found to be stable in the gap (though the crossing (+1/0) lies only 0.06 eV inside the valence band).", "At a charge of 0, with three unpaired electrons and 85% of the atoms' spin on one Cr, it has 2 As at 2.45 Å and 2 Sb at 2.66 Å, where Ga had 2 As at 2.46 Å and 2 Sb at 2.63 Å. At a charge of −1, with four unpaired electrons and 89% of the atoms' spin on one Cr, it has 2 As at 2.46 Å and 2 Sb at 2.67 Å, where Ga had 2 As at 2.46 Å and 2 Sb at 2.63 Å.", "These energies put the crystal 17 meV per atom above its competing phases of other formulas, which is within the functional's error, so it is taken as level with them, which narrows the chemical potentials' range or fixes them.", "At a charge of −1 the defect can capture a hole from the valence-band top, which frees 0.56 eV. The atoms then move, by 3.0 amu^½ Å in mass-weighted distance, and give 0.08 eV to phonons, so the emission peaks at 0.49 eV. They relax too little within the cell for the phonons' energy to be told from noise, but by a classical estimate the band is 0.15 eV wide at half its height at 300 K. As it came, that energy is 21 meV, for a Huang–Rhys factor of 3.7, which is only for information. The two states' parabolas cross 0.78 eV up, which is the classical barrier to capture without light. Any error in HSE06's gap passes into these energies. This isn't the light of a transition within Cr's own d or f shells, which wasn't calculated. With so little relaxation the barrier can't be told from noise either. In our tests in GaN, this method's emission peaks were 0.15 to 0.9 eV too low.", "These numbers aren't settled, and are only for information. With the Fermi level at the valence-band top, the formation energy came out at 1.36 eV at a charge of +1.", "With the Fermi level at the valence-band top, the formation energy is 3.84 eV at a charge of +3. By these runs that charge is never stable, and in a larger cell the defect may not keep it."]}, "run_times": {"this_property": ["Our DFT code, r²SCAN single point, 2 runs (8 atoms): 12 s (200 k-points) and 13 s (75 k-points) on 4 vCPUs.", "Our DFT code, r²SCAN single point with band energies, 3 runs (8 atoms): from 8 s (5×5×5 k-mesh, bands at 4 k-points) to 15 s (147 k-points, bands at 3 k-points) on 4 vCPUs (Intel Xeon), summing to 37 s.", "Our DFT code, HSE06 single point with band energies (8 atoms, 75 k-points, bands at 2 k-points): 61 s on 16 vCPUs (AMD EPYC).", "Our DFT code, r²SCAN DFPT Γ-point phonons, permittivity and Born charges with their ground state (8 atoms, 200 k-points, further k-points of its own for the field's response): 78 s on 16 vCPUs (AMD EPYC).", "pydefect, finite-size charge corrections, 35 runs: 2 to 3 s each on 4 vCPUs, summing to 72 s.", "Its runs, timed or not, include those on the perfect crystal, and any on an element, but not those behind its hull of competing phases."]}}